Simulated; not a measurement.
{"formula": "SnS2", "space_group": "P6_3mc", "property": "band gap's change with temperature", "method": {"name": "the non-adiabatic theory of Allen, Heine and Cardona, with r²SCAN's electrons and harmonic phonons from displaced atoms in a supercell", "program": "VASP 6.6.1, with our DFT code for the Born charges and the electronic permittivity; UPET 0.3.1 for the learned potentials; phonopy 4.13.0 to test the phonons; and our own scripts for the force constants, the longest polar waves and Fröhlich's estimate", "known_error": "In our tests on tetrahedral group IV, III–V and II–VI semiconductors, 12 slopes near 300 K were typically 12% off measurement, mostly too gentle, and 15 zero-point shifts 40% off (most against the values in Miglio et al., arXiv:2011.12765), mostly too large in size, but other crystals may err far more: in LiH the method missed nearly all of the gap's measured fall from 0 to 300 K."}, "notes": ["Any expansion would have been doubtful here, as the learned potential that gives it has no dispersion, which layers, chains and molecules need.", "The phonons were calculated in one supercell, of 144 atoms and with one wave vector for its electrons, and interpolated to a mesh of 20×20×6, with a correction for longer polar waves.", "A broadening of the levels by 20 meV leaves the polar phonons' part of the slope unsure by about 20%, and usually too steep.", "The interpolation has the atoms' dipoles but not their quadrupoles, which overstates the piezoelectric coupling to sound, and can steepen the gap's fall by a few hundredths of a meV/K.", "Each shift, and each change of the cell, is from the static crystal, whose atoms are at rest. A band edge's shift is positive upward in energy. The edges' wave vectors are the ground state's, and a real or warm crystal may order its valleys otherwise. Excitons, spin–orbit coupling and the phonons' anharmonicity are left out.", "The vibrations are calculated without rVV10, in the cell that was relaxed with it.", "In our tests on layered HfS₂ and MoSe₂, the gap's fall from 0 to 300 K at a fixed lattice was a fifth and a half of the measured one (PMC9502516 and PMC8978178), and the expansion made both misses larger.", "Fröhlich's binding, αħω, is what the field of the polar phonons alone would give a carrier at its band edge, and is only for comparison. Its mass is the square of the mean of √m over directions and over the edge's bands, a polar phonon's energy from the edge.", "A band edge's k is in the reciprocal vectors of the cell that is given.", "The remaining notes are on the crystal's structure and ground state.", "The gap in r²SCAN+rVV10 is typically 20 to 30% too narrow, by our tests."], "caution": "Some of these results are doubtful; see the notes after them.", "values": {"slope_at_300_K_meV_per_K": null, "zero_point_shift_meV": null, "shift_at_300_K_meV": null}, "structure": {"cell": {"a": 3.661, "c": 11.943}, "sites": [["Sn", "2b", "1/3", "2/3", 0], ["S", "2a", 0, 0, 0.1227], ["S", "2b", "1/3", "2/3", 0.3774]], "relaxed_in": "r²SCAN+rVV10", "starting_structure": "a calculated one from the Materials Project"}, "ground_state": {"method": "r²SCAN+rVV10", "program": "our DFT code", "energy_above_hull_meV_per_atom": 0, "band_gap_eV": 1.56, "band_gap_with_spin_orbit_eV": 1.56, "magnetic_order": "none"}, "notes_on_the_results": {"notes": ["No value is given.", "In r²SCAN a phonon branch is imaginary or nearly so between the wave vectors that were calculated.", "Either the crystal is close to a distortion or the interpolation fails, and harmonic averages can't be trusted.", "The run's numbers follow all the same, and may be far off.", "At a fixed lattice, zero-point motion moves the valence edge (at a point near k = (0.11, 0.11, 0)) by +89 meV and the conduction edge (at M) by −52, and so the gap by −141.", "At 300 K these are +173, −89 and −262 meV.", "For comparison, the long-range field of polar phonons alone would bind a hole by 64 meV (α = 1.7, with ⟨√m⟩² = 1.7 electron masses), and an electron by 32 meV (α = 0.86, with ⟨√m⟩² = 0.44 electron masses).", "That is Fröhlich's αħω, with ε∞ = 6.7, ε₀ = 13.0 and a mean polar phonon of 37 meV.", "The phonons' mean energy is 26 meV.", "The atoms' root mean square displacements along one axis at 0 and 300 K are, in pm: S 5.1 and 10.2; Sn 3.9 and 10.2.", "The thermal expansion is left out, since in the learned potential PET-OMAD, which relaxes the structure in place of DFT, some modes change so steeply with strain that the approximation fails by 300 K, as it does near a soft mode or in a very anharmonic crystal.", "Taken at face value it gives a mean linear coefficient of 36.8 × 10⁻⁶/K.", "Without the expansion there are no totals.", "At a fixed lattice, the gap changes by −0.598 meV/K near 300 K.", "None of these shifts is settled.", "Halving that mesh moves the shifts at 0 and 300 K by 21 and 1 meV, and the slope by 0.10 meV/K, so they are rough.", "Some phonons come out imaginary or next to zero from the interpolation, and the imaginary ones are left out.", "In a first supercell, of 54 atoms, a phonon branch came out imaginary or nearly so between the calculated wave vectors, so the run was repeated in one of 144 atoms, whose result this is.", "In the first supercell the gap's shifts at a fixed lattice, at 0 and 300 K, were −142 and −270 meV, with a slope of −0.627 meV/K, and may be far off.", "In VASP's runs for the vibrations, the gap between the wave vectors of the ground state's edges is 1.61 eV before any shift.", "The modes that slide and bend the layers are therefore rough, and so is the slope, which they feed."]}, "run_times": {"this_property": ["Our DFT code, r²SCAN single point (6 atoms, 192 k-points): 8 s on 4 vCPUs (AMD EPYC).", "Our DFT code, r²SCAN DFPT permittivity and Born charges with their ground state (6 atoms, 192 k-points, further k-points of its own for the field's response): 1.7 min on 4 vCPUs (Intel Xeon).", "The learned potential PET-OMAD, relaxation, and quasi-harmonic phonons in supercells (6-atom unit cell): 39 s on 4 vCPUs (AMD EPYC).", "Our DFT code, r²SCAN+rVV10 single point with band energies (6 atoms, 98 k-points, bands at 1 k-point): 3 s on 4 vCPUs (AMD EPYC)."]}}